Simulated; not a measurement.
{"formula": "CuAg2ZnGa", "space_group": "Imm2", "property": "electric field gradients and quadrupole couplings", "method": {"name": "r²SCAN", "program": "dft", "known_error": "In our tests on 74 crystals, 83 quadrupole couplings of various elements lay typically 10% from the measured ones, and within 25% four times in five, though small ones can be far off."}, "notes": ["The gradients are for atoms at rest. Vzz is the tensor's principal value of largest size. A coupling is the size of eQVzz/h, for the isotope's tabulated quadrupole moment Q (Stone, IAEA, INDC(NDS)-0833, 2021). A site's number counts its element's sites in the structure's order."], "caution": "Some of these results are doubtful; see the notes after them.", "structure": {"cell": {"a": 2.842, "b": 4.241, "c": 12.855}, "sites": [["Cu", "2a", 0, 0, 0], ["Ag", "2b", 0, 0.5, 0.3133], ["Ag", "2b", 0, 0.5, 0.6845], ["Zn", "2b", 0, 0.5, 0.1037], ["Ga", "2b", 0, 0.5, 0.9005]], "relaxed_in": "r²SCAN", "starting_structure": "a calculated one from the Alexandria database"}, "values": {"sites": {"Cu": {"Vzz_1e21_V_per_m2": -1.53, "asymmetry": 0.73, "Vzz_axis": "along c", "isotope": "63Cu", "quadrupole_coupling_size_MHz": 8.12, "highest_NQR_line_MHz": 4.4}, "Ag1": {"Vzz_1e21_V_per_m2": 2.09, "asymmetry": 0.25}, "Ag2": {"Vzz_1e21_V_per_m2": 2.03, "asymmetry": 0.92}, "Zn": {"Vzz_1e21_V_per_m2": 6.02, "asymmetry": 0.3, "isotope": "67Zn", "quadrupole_coupling_size_MHz": 17.8, "highest_NQR_line_MHz": 5.24}, "Ga": {"Vzz_1e21_V_per_m2": 7.29, "asymmetry": 0.49, "isotope": "69Ga", "quadrupole_coupling_size_MHz": 30.1, "highest_NQR_line_MHz": 15.7}}}, "ground_state": {"method": "r²SCAN", "program": "dft", "energy_above_hull_meV_per_atom": 73, "magnetic_order": "none"}, "notes_on_the_results": {"notes": ["By Löwdin's projections, Cu's d orbitals hold 9.79 electrons, and dxy + dx²−y² − (dxz + dyz)/2 − dz² is 0.00, with z along the axis of Vzz. These counts move charge from anions to cations, so they compare only between sites with like neighbours, and to about 0.03 electron. A positive imbalance makes Vzz more positive, but uneven p orbitals, which aren't counted, often outweigh it.", "At Ag1, Ag2, Zn and Ga, a coarser mesh of k-points may change the gradient by up to a quarter, or by 0.04 × 10²¹ V/m² where it is small.", "Where the asymmetry is near 1, Vzz's sign and axis say little."]}, "run_times": {"this_property": ["r²SCAN single point with electric field gradients (5 atoms, 5,145 k-points): 30 s on 16 vCPUs (AMD EPYC).", "r²SCAN single point with electric field gradients (5 atoms, 2,592 k-points): 75 s on 4 vCPUs (AMD EPYC).", "r²SCAN single point (5 atoms, 1,296 k-points): 63 s on 4 vCPUs (AMD EPYC).", "Together these used 17 vCPU-minutes."]}}